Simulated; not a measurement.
{"formula": "ZrOF2", "space_group": "Pnna", "property": "band gap", "method": {"name": "HSE06, without phonons or spin–orbit coupling, but for the values that name the coupling", "program": "dft"}, "values": {"band_gap_eV": 6.32, "gap_type": "direct", "valence_top_at": "Γ", "conduction_bottom_at": "Γ", "least_direct_gap_eV": 6.32, "band_gap_with_spin_orbit_eV": 6.32}, "structure": {"cell": {"a": 5.49, "b": 5.653, "c": 9.247}, "sites": [["Zr", "4c", 0.25, 0, 0.1181], ["O", "4d", 0.1539, 0.25, 0.25], ["F", "8e", 0.0732, 0.173, 0.9324]], "relaxed_in": "r²SCAN", "starting_structure": "a calculated one from the Alexandria database"}, "ground_state": {"method": "r²SCAN", "program": "dft", "energy_above_hull_meV_per_atom": 123, "band_gap_eV": 5.23, "magnetic_order": "none"}, "notes_on_the_results": {"notes": ["Spin–orbit coupling doesn't change the gap in r²SCAN on this structure, and so is taken not to change HSE06's.", "The remaining notes are on the crystal's structure and ground state.", "Another structure of this formula, one from OQMD in space group Pca2_1, lies 78 meV per atom below the crystal."], "on_the_method": {"known_error": "In our tests on 19 crystals other than halides to which it gave over 6 eV, HSE06 missed the measured gap, mostly an edge of absorption, by 0.65 eV on average, and was usually too narrow."}}, "run_times": {"this_property": ["HSE06 single point with band energies (16 atoms, 18 k-points, bands at 8 k-points): 13 s on 16 vCPUs (AMD EPYC).", "r²SCAN+SOC single point with band energies (16 atoms, 36 k-points, with a search for the band edges over many further k-points): 12 s on 16 vCPUs (AMD EPYC).", "Together these used 6.7 vCPU-minutes.", "Of these, the runs added for a study of the band edges with spin–orbit coupling (methods run: r²SCAN+SOC) used 3.2 vCPU-minutes.", "A calculation may also rest on runs that weren't added for it."]}}